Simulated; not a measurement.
{"formula": "Ta6NbRu2", "space_group": "C2/m", "property": "electric field gradients and quadrupole couplings", "method": {"name": "r²SCAN", "program": "dft", "known_error": "In our tests on 74 crystals, 83 quadrupole couplings of various elements lay typically 10% from the measured ones, and within 25% four times in five, though small ones can be far off."}, "notes": ["The gradients are for atoms at rest. Vzz is the tensor's principal value of largest size. A coupling is the size of eQVzz/h, for the isotope's tabulated quadrupole moment Q (Stone, IAEA, INDC(NDS)-0833, 2021). A site's number counts its element's sites in the structure's order.", "Spin–orbit coupling is left out, which can move the gradients at and beside Ta. In our tests it moved some heavy elements' by next to nothing, and Bi's in Bi₂Se₃ by over half."], "caution": "Some of these results are doubtful; see the notes after them.", "structure": {"cell": {"a": 10.268, "b": 3.212, "c": 9.731, "beta": 108.53}, "sites": [["Ta", "4i", 0.004, 0, 0.3312], ["Ta", "4i", 0.3299, 0, 0.1123], ["Ta", "4i", 0.3307, 0, 0.4389], ["Nb", "2a", 0, 0, 0], ["Ru", "4i", 0.3339, 0, 0.7788]], "relaxed_in": "r²SCAN", "starting_structure": "a calculated one from the Alexandria database"}, "values": {"sites": {"Ta1": {"Vzz_1e21_V_per_m2": 8.49, "asymmetry": 0.41, "isotope": "181Ta", "quadrupole_coupling_size_MHz": 651, "highest_NQR_line_MHz": 137}, "Ta2": {"Vzz_1e21_V_per_m2": -8.89, "asymmetry": 0.12, "isotope": "181Ta", "quadrupole_coupling_size_MHz": 682, "highest_NQR_line_MHz": 146}, "Ta3": {"Vzz_1e21_V_per_m2": 8.39, "asymmetry": 0.0, "isotope": "181Ta", "quadrupole_coupling_size_MHz": 643, "highest_NQR_line_MHz": 138}, "Nb": {"Vzz_1e21_V_per_m2": -1.54, "asymmetry": 0.27, "Vzz_axis": "at 83° to its shortest bond (to Ru)", "isotope": "93Nb", "quadrupole_coupling_size_MHz": 11.9, "highest_NQR_line_MHz": 1.98}, "Ru": {"Vzz_1e21_V_per_m2": 6.67, "asymmetry": 0.03, "isotope": "101Ru", "quadrupole_coupling_size_MHz": 74.2, "highest_NQR_line_MHz": 22.3}}}, "ground_state": {"method": "r²SCAN", "program": "dft", "energy_above_hull_meV_per_atom": 43, "magnetic_order": "none"}, "notes_on_the_results": {"notes": ["By Löwdin's projections, Nb's d orbitals hold 4.25 electrons, and dxy + dx²−y² − (dxz + dyz)/2 − dz² is −0.23, with z along the axis of Vzz. These counts move charge from anions to cations, so they compare only between sites with like neighbours, and to about 0.03 electron. A positive imbalance makes Vzz more positive, but uneven p orbitals, which aren't counted, often outweigh it.", "At Ta1, Ta2, Ta3 and Ru, a coarser mesh of k-points may change the gradient by up to a quarter, or by 0.04 × 10²¹ V/m² where it is small."]}, "run_times": {"this_property": ["r²SCAN single point with electric field gradients, 2 runs (9 atoms): 20 s (1,458 k-points) and 45 s (2,625 k-points) on 16 vCPUs (AMD EPYC).", "r²SCAN single point (9 atoms, 576 k-points): 12 s on 16 vCPUs (AMD EPYC).", "Together these used 21 vCPU-minutes."]}}